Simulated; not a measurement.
{"formula": "YPd2Al5", "space_group": "Immm", "property": "orbital make-up of the electronic states", "method": {"name": "r²SCAN, with Löwdin's projections of the states", "program": "our DFT code", "known_error": "In our tests on 61 crystals, our DFT code and VASP agreed within 0.05 eV on a centre and 1 point on a share nine times in ten, but another choice of orbitals often changes a share by 10 to 60% of itself, and typically moves a centre by 0.1 eV, or by 0.3 for an early metal's d and 0.7 for a metal's p."}, "notes": ["Our DFT code projects the states on free atoms' orbitals, made orthogonal by Löwdin's method, and our own script averages over energy, so counts and shares are approximate.", "A shell's centre is the mean energy of the middle 80% of its filled states, over all its element's atoms, and its marks are the means around their 10% and 90% points. Its count includes its share of the bonds, so a formally empty shell has one too.", "Energies are from the Fermi level, and states are counted down to −12 eV, or −17 for Y 4d and Al 3p. A shell may have gaps between its marks, so its centre is a mean and needn't be a level. Weight in a distant band can pull a mark far out, and the centre too.", "Densities of states are of both spins, and are converged to about 5%, except beside narrow peaks and in dips. Those at the Fermi level are averaged over about 0.1 eV, so beside a steep edge they take in its tail.", "The rest of the states lies in shells that aren't named, such as most elements' outer s, or in no orbital, as between the atoms. Most metals' empty p shells aren't projected on, so their neighbours' counts and shares take in part of that weight.", "The d shell of Y is wide enough to take in part of the neighbours' states, so its weight in the filled states and at the Fermi level can be too high."], "structure": {"cell": {"a": 3.995, "b": 7.294, "c": 9.734}, "sites": [["Y", "2a", 0, 0, 0], ["Pd", "4j", 0.5, 0, 0.2508], ["Al", "2d", 0.5, 0, 0.5], ["Al", "8l", 0, 0.1886, 0.3517]], "relaxed_in": "r²SCAN", "starting_structure": "a calculated one from the Alexandria database"}, "values": {"filled_shells": {"Y 4d": {"electrons_per_atom": 2.0, "centre_eV": -2.33, "lower_mark_eV": -5.9, "upper_mark_eV": -0.4}, "Pd 4d": {"electrons_per_atom": 9.3, "centre_eV": -4.46, "lower_mark_eV": -5.7, "upper_mark_eV": -2.7}, "Al 3p": {"electrons_per_atom": 2.2, "centre_eV": -3.7, "lower_mark_eV": -7.7, "upper_mark_eV": -0.8}}, "states_at_the_fermi_level_per_eV_per_atom": 0.25, "mean_states_per_eV_per_atom_in_ranges_from_the_fermi_level": {"−1.5 to 0 eV": 0.37, "−0.3 to 0 eV": 0.26, "0 to 0.3 eV": 0.27, "0 to 1.5 eV": 0.3}, "shares_at_the_fermi_level_percent": {"Al 3p": 50, "Y 4d": 22, "Pd 4d": 12, "the rest": 16}, "states_at_the_fermi_level_per_eV_per_atom_of_its_element": {"Y 4d": 0.44, "Pd 4d": 0.12, "Al 3p": 0.21}}, "ground_state": {"method": "r²SCAN", "program": "our DFT code", "energy_above_hull_meV_per_atom": 58, "magnetic_order": "none"}, "notes_on_the_results": {"notes": ["Within 1.5 eV of the Fermi level the density of states, per eV and atom and averaged over about 0.1 eV, is highest (0.47) at the lower end of that range. Within 1.5 eV of the Fermi level it is lowest (0.24) at +1.05 eV."]}, "run_times": {"this_property": ["Our DFT code, r²SCAN single point with density of states (8 atoms, 10×10×10 k-mesh, 19×19×19 k-mesh for the density of states): 37 s on 16 vCPUs (AMD EPYC)."]}}